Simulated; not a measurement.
{"formula": "Ti2Pt2SnSi", "space_group": "Pm", "property": "point defect", "of": {"defect": "B on Si's site", "site": ["Si", "1a", 0.2455, 0, 0.243]}, "method": {"name": "r²SCAN supercell at one k-point, searched from several starting structures in PBEsol, corrected for its size, and set against HSE06's band edges", "program": "VASP 6.6.1, with our DFT code for the band edges and the permittivity, and pydefect 0.10.1 for the correction", "known_error": "Twenty-four acceptors' levels were 0.26 eV from measured ones on average, and mostly too deep; formation energies were 0.5 eV off for Schottky and Frenkel pairs, nearly all in halides, and a like calculation of neutral oxygen vacancies was 0.8 eV off."}, "notes": ["The remaining notes are on the crystal's structure and ground state.", "In an intermetallic compound, boride, carbide or silicide of a transition metal, the gap in r²SCAN can be too wide as well as too narrow.", "With spin–orbit coupling a gap in r²SCAN is usually too narrow, so it needn't be nearer the real one than the gap without."], "caution": "Some of these results are doubtful; see the notes after them.", "structure": {"cell": {"a": 10.441, "b": 4.257, "c": 10.469, "beta": 109.44}, "sites": [["Ti", "1a", 0, 0, 0], ["Ti", "1a", 0.2426, 0, 0.7536], ["Ti", "1a", 0.4903, 0, 0.4848], ["Ti", "1a", 0.751, 0, 0.2467], ["Ti", "1b", 0.1201, 0.5, 0.3632], ["Ti", "1b", 0.3687, 0.5, 0.1199], ["Ti", "1b", 0.627, 0.5, 0.8765], ["Ti", "1b", 0.8658, 0.5, 0.6202], ["Pt", "1a", 0.239, 0, 0.9987], ["Pt", "1a", 0.4962, 0, 0.7466], ["Pt", "1a", 0.7326, 0, 0.4838], ["Pt", "1a", 0.9999, 0, 0.2391], ["Pt", "1b", 0.1178, 0.5, 0.6361], ["Pt", "1b", 0.3673, 0.5, 0.357], ["Pt", "1b", 0.635, 0.5, 0.1321], ["Pt", "1b", 0.882, 0.5, 0.8826], ["Sn", "1a", 0.4977, 0, -0.0001], ["Sn", "1a", 0.7478, 0, 0.7452], ["Sn", "1a", 0.9951, 0, 0.4955], ["Sn", "1b", 0.3669, 0.5, 0.6165], ["Si", "1a", 0.2455, 0, 0.243], ["Si", "1b", 0.1203, 0.5, 0.8757], ["Si", "1b", 0.619, 0.5, 0.3671], ["Si", "1b", 0.875, 0.5, 0.1223]], "relaxed_in": "r²SCAN", "starting_structure": "a calculated one from the Open Quantum Materials Database"}, "values": {"host_band_gap_eV": 1.43, "stable_charges": [1, 0, -1], "transition_levels": [{"charges": "+1/0", "above_valence_band_eV": 0.12, "below_conduction_band_eV": 1.31}, {"charges": "0/-1", "above_valence_band_eV": 0.15, "below_conduction_band_eV": 1.28}], "formation_energy_with_fermi_level_at_valence_band_top_eV": {"+1": 3.08, "0": 3.2, "-1": 3.35}, "formation_energy_with_fermi_level_in_mid_gap_eV": 2.63, "growth_for_these_energies": {"favours_the_defect": "most", "chemical_potentials_from_elements_at_0_K_eV": {"B": -0.96, "Si": -1.0}, "in_equilibrium_with": ["the phases into which the crystal would decompose, in its place", "solid TiPtSi from the Materials Project", "solid TiB₂ from the Materials Project", "solid Ti₃Pt₅ from the Materials Project", "solid TiPt₅Si (structure by analogy)"]}, "unpaired_electrons": {"+1": 0, "0": 1, "-1": 0}}, "ground_state": {"method": "r²SCAN", "program": "our DFT code", "energy_above_hull_meV_per_atom": 27, "magnetic_order": "none"}, "notes_on_the_results": {"notes": ["Charges from +1 to −1 were calculated, in a supercell of 72 atoms whose images lie 10.4 Å apart. There, at one mean-value k-point, away from Γ, VASP relaxed eleven defect structures with PBEsol, and then, with r²SCAN, the best at each charge that the defect held. A relaxation stops, often at its first step in the second functional, once it is predicted to gain under 4 meV more in the first or 8 meV in the second, and that gain is counted. One that runs out of steps may have up to 50 meV left. The size correction (after Kumagai and Oba) uses a static permittivity of 23. Of three sites it is on the one that is lowest at a charge of −1, by 0.10 and 0.14 eV in PBEsol. Its other charges were started only there, and on another site its levels may differ. Of the four sites that Si has, only three were calculated.", "Aligned by the mean electrostatic potential, HSE06's valence-band top lies 0.21 eV below r²SCAN's, and its conduction-band bottom 0.22 eV above r²SCAN's, whose gap is 1.00 eV with the supercell's settings. These values leave out spin–orbit coupling, which narrows the ground state's gap by 0.12 eV. Unless it is said below, a deep level stays put while those edges move, so its depth changes by that edge's shift.", "At a charge of −1, it has 4 Pt at 2.46 to 2.55 Å and 6 Ti at 2.88 to 2.94 Å, where Si had 4 Pt at 2.54 to 2.56 Å and 6 Ti at 2.94 to 2.99 Å. At a charge of 0, with one unpaired electron and 67% of the atoms' spin on four Ti, it has 3 Pt at 2.35 to 2.39 Å and 3 Ti at 2.68 to 2.73 Å, where Si had 4 Pt at 2.54 to 2.56 Å and 6 Ti at 2.94 to 2.99 Å (of which 3 Ti are now 3.20 to 3.27 Å away and 1 Pt is now 3.04 Å away), and lies 0.4 Å off the site. At a charge of +1, it has 3 Pt at 2.29 to 2.33 Å and 3 Ti at 2.63 to 2.67 Å, where Si had 4 Pt at 2.54 to 2.56 Å and 6 Ti at 2.94 to 2.99 Å (of which 3 Ti are now 3.36 to 3.44 Å away and 1 Pt is now 3.21 Å away), and lies 0.6 Å off the site.", "These energies put the crystal 27 meV per atom above its competing phases of other formulas, which is within the functional's error, so it is taken as level with them, which narrows the chemical potentials' range or fixes them.", "The level (+1/0) lies inside r²SCAN's own valence band, and would leave the gap if it moved with that edge to HSE06's. The charge 0 is stable by only 0.01 eV, which is within this method's error, so it may not be stable at all. Only the nearest neighbours are listed, so longer bonds may be left out.", "The remaining notes are on the crystal's structure and ground state.", "The ground state's band edges weren't searched for again with spin–orbit coupling, so its gap with that may be too wide."]}, "run_times": {"this_property": ["Our DFT code, r²SCAN single point (24 atoms, 24 k-points): 27 s on 4 vCPUs (AMD EPYC).", "Our DFT code, HSE06 single point with band energies (24 atoms, 48 k-points, bands at 1 k-point): 5.6 min on 32 vCPUs (Intel Xeon).", "Our DFT code, r²SCAN single point with band energies (24 atoms, 48 k-points, bands at 4 k-points): 14 s on 16 vCPUs (AMD EPYC).", "Our DFT code, r²SCAN DFPT Γ-point phonons, permittivity and Born charges with their ground state (24 atoms, 60 k-points, further k-points of its own for the field's response): 6.5 min on 16 vCPUs (AMD EPYC).", "pydefect, finite-size charge corrections, 10 runs: 2 to 3 s each on 4 vCPUs (AMD EPYC), summing to 21 s.", "Its runs, timed or not, include those on the perfect crystal, and any on an element, but not those behind its hull of competing phases."]}}